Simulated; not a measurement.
{"property": "adsorption energy beyond DFT", "adsorbate": "WF6", "adsorbate_name": "tungsten hexafluoride", "adsorbate_formula": "F6W", "surface": "bare TiN(100)", "series": ["Adsorption of compounds of W on bare TiN(100), changing the ligands", "Adsorption of the compounds MF6 on bare TiN(100), changing the central atom M", "Adsorption of WF6 on the bare (100) faces of cubic nitrides and carbides, changing the compound", "Adsorption of WF6 on the metals, nitrides and oxides that meet in selective deposition, changing the surface"], "definition": "The energy of the slab with one adsorbate, less those of the relaxed clean slab and the free adsorbate, so that a negative one means binding. It has no zero-point, thermal or spin–orbit term.", "slab": "The slab was cut from the bulk crystal, with 4 atomic layers. The lowest 2 are held at the bulk's places. Its cell has 52 Ti and 52 N, and one adsorbate on one side, which is 0.86 per nm².", "structures": "A value beyond DFT is from single points on r²SCAN+rVV10's lattice and structures, and not at its own minimum. The structure with the adsorbate is the lowest found in which it stays whole, from poses that learned potentials proposed. Its W is bonded to 1 N of the surface; 4 of its F are each bonded to 1 Ti of the surface.", "methods": {"RPA": "Exact exchange and the RPA's correlation on PBEsol's orbitals, with PAW, cutoffs of 570 eV for the orbitals and 200 eV for the response, and the DFT code's own corrections for that cutoff and for the mesh. It takes the whole slab, without spin, in a cell 24 Å high, with a shifted 2×2 mesh, and the free adsorbate in a box. The slab has Fermi–Dirac smearing of 0.1 eV.", "the functionals": "Plane-wave PAW DFT, with a dipole correction and Gaussian smearing of 0.2 eV, extrapolated to none. r²SCAN+rVV10 relaxed the slabs at a cutoff of 570 eV with a shifted 2×2 mesh, and their energies are single points with a Γ-centred 3×3 mesh. rev-vdW-DF2 and vdW-DF2 each relaxed the lowest structure and its references again, with no search of its own (so a looser form may be lower in it) and with the slab scaled to its own lattice, at 510 eV (570 for vdW-DF2). The free adsorbate is in a box, at Γ with 0.01 eV of smearing. The DFT code's cutoffs are the middle of a smooth edge, and its single points have its search for lower electronic states. The slab's runs have no spin, and that with the adsorbate was tested for a magnetic state."}, "known_errors": {"beyond DFT": "This sort of face and adsorbate is unchecked against measurements. In tests of convergence alone, a finer mesh or a higher response cutoff moved the RPA by 0.01 eV (1%) on average.", "the functionals": "Against 5 measured energies of small molecules on RuO₂, IrO₂ and TiN, r²SCAN+rVV10 failed our check. It missed them by 0.47 eV on average (41% of their mean), mostly binding too strongly. The other methods' errors in the energies were 31% in rev-vdW-DF2, 17% in vdW-DF2 and 36% in RPBE. None of those adsorbates had F or W. Against the RPA on its own structures, on Cu, Ru, Mo and TiN, r²SCAN+rVV10 bound molecules more strongly by 0.42 eV on average (44%, in 38 cases), and atoms and radicals by 0.45 eV (12%, in 17). rev-vdW-DF2 did so by 21% and 13%. In 70 random cases, two searches that were at least as thorough as this one differed by over 0.05 eV in five (by up to 1.2 eV, or about 50%), and in a sixth only one of them found a minimum with the molecule whole. So a lower structure is missed in a few per cent or more. In 25 cases, 1.3 to 2 times the area moved the energy by 0.02 eV on average (1%), and 0.19 at most. On ten metallic faces two more held layers moved CO's and O's energies by 0.06 eV on average (2%), and by 0.13 at most. "}, "adsorption_energy_eV": {"RPA": -3.31, "r²SCAN+rVV10": -3.66, "rev-vdW-DF2": -2.95, "vdW-DF2": -2.93}, "agreement": "All the methods agree on the sign.", "structure": {"about": "In Å, from the slab's nearest atom, with z along the outward normal.", "cell_ang": [[10.77, 0.0, 0.0], [0.0, 10.77, 0.0], [0.0, 0.0, 27.0]], "adsorbate": ["W -0.18 2.48 2.09", "F -1.36 4.12 2.01", "F 1.79 2.01 2.03", "F -2.15 1.82 1.99", "F -0.06 0.42 1.99", "F 0.81 3.97 2.73", "F -0.40 2.08 3.92"], "nearest_atoms_of_the_slab": ["Ti 0.00 0.00 0.00", "Ti -2.58 1.73 0.01", "N -0.40 2.20 0.06", "Ti -0.86 4.30 0.01", "Ti 1.71 2.56 0.04", "N 2.09 0.46 -0.08", "N -2.95 3.83 -0.08", "N 1.25 4.68 -0.03", "N -2.09 -0.34 -0.02", "N 3.75 2.99 0.00", "N -1.27 6.33 0.00", "N 0.41 -1.99 0.02", "N -4.57 1.33 0.02", "Ti 4.16 0.90 -0.14", "Ti -3.34 5.90 -0.13", "Ti 2.49 -1.57 -0.13", "Ti -1.68 -2.41 -0.13", "Ti -4.15 -0.76 -0.13", "Ti -4.99 3.42 -0.13"]}, "run_times": ["the RPA on PBEsol's orbitals, in the DFT code, 2 runs (104 to 111 atoms): 251 to 266 s each on one H200.", "the RPA on PBEsol's orbitals, for the free adsorbate, in the DFT code (7 atoms): 30 s on one H200."]}